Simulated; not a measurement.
{"formula": "Rb2CrCl4", "space_group": "Cmce", "property": "effective masses", "method": {"name": "r²SCAN+U+rVV10 without spin–orbit coupling or phonons, as the bare bands' conductivity masses, averaged over each edge's carriers at 300 K", "program": "The DFT code and BoltzTraP2 26.3.1", "known_error": "We have no test on magnets, whose masses depend strongly on the functional and the U."}, "notes": ["A carrier's mass is the harmonic mean over directions.", "The distance to the next band is the least at one k-point, among the states within 0.1 eV of the edge.", "A density-of-states mass is that of one band with both spins which would hold as many carriers.", "The moments are held in their order, which a real crystal may have lost at 300 K. Another order, even of nearly the same energy, can halve or double a heavy mass.", "These masses can depend strongly on the U, and with the same U two codes differed by a quarter in one of our tests. Real carriers in such a crystal may hop as small polarons, which are left out.", "Coordinates of k are in the reciprocal axes of the conventional cell.", "The remaining notes are on the crystal's structure and ground state.", "In our tests on five chlorides and bromides, the gap in r²SCAN with a U was up to 1.5 eV too narrow.", "r²SCAN+U+rVV10 can choose the wrong magnetic order, or give one to a crystal that really has none."], "caution": "Some of these results are doubtful; see the notes after them.", "values": {"electron_mass_mₑ": 1.6, "electron_masses_by_direction_mₑ": {"along c": 1.1, "along b": 1.2, "along a": 6.5}, "electron_density_of_states_mass_mₑ": 4.8, "effective_density_of_conduction_states_at_300_K_per_cm3": 2.6e+20, "conduction_bottom_at": "near k = (0, 0.12, 0.39)", "distance_to_the_next_conduction_band_of_its_spin_eV": 0.0, "distance_to_the_conduction_bottom_of_the_other_spin_eV": 1.78, "hole_mass_mₑ": 1.5, "hole_masses_by_direction_mₑ": {"along b": 1.0, "along c": 1.0, "along a": 22}, "hole_density_of_states_mass_mₑ": 5.1, "effective_density_of_valence_states_at_300_K_per_cm3": 2.9e+20, "valence_top_at": "near k = (1, 0.3, 0.02)", "distance_to_the_next_valence_band_of_its_spin_eV": 0.2, "distance_to_the_valence_top_of_the_other_spin_eV": 2.64}, "structure": {"cell": {"a": 15.747, "b": 7.135, "c": 7.135}, "sites": [["Rb", "8d", 0.3603, 0, 0], ["Cr", "4a", 0, 0, 0], ["Cl", "8d", 0.1551, 0, 0], ["Cl", "8f", 0, 0.2365, 0.2365]], "relaxed_in": "r²SCAN+U+rVV10 (U = 1 eV on Cr)", "starting_structure": "a calculated one from the Alexandria database"}, "ground_state": {"method": "r²SCAN+U+rVV10", "program": "dft", "energy_above_hull_meV_per_atom": 0, "magnetic_order": "ferromagnetic", "kind_of_order_is_decided_in_this_method": false}, "notes_on_the_results": {"notes": ["The conduction band comes within 0.02 eV of its bottom at a point near k = (0, 0.5, 0) too.", "HSE06 puts the conduction bottom near k = (0, 0.5, 0), so the electrons' masses may differ from these.", "HSE06 puts the valence top near k = (1, 0, 0.26), so the holes' masses may differ from these.", "The gap of these bands, 1.28 eV, is well under HSE06's, 2.88, but HSE06 can overstate the gaps of such compounds, so either may be the nearer.", "A check of the slopes at some points suggests that the interpolation makes the electrons about 7% too light.", "The remaining notes are on the crystal's structure and ground state.", "The magnetic order is undecided, since the lowest states are too close to rank with confidence."]}, "run_times": {"this_property": ["r²SCAN+U+rVV10 single point with band energies, 7 runs (14 atoms, 120 k-points, spin-polarised): from 14 s (bands at 2 k-points) to 1.7 min (bands at 320 k-points) on 16 vCPUs (Intel Xeon), summing to 5.9 min.", "BoltzTraP2, band interpolation and Boltzmann transport (14 atoms, 4 bands, 723 irreducible k-points): 11 s on 4 vCPUs (AMD EPYC).", "Together these used 95 vCPU-minutes."]}}